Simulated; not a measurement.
{"series": "Capture at the levels of W_In–v_Zn in crystalline InGaZnO₄, with Ga and Zn ordered in rows", "what_changes": "the charge", "about": "These values are gathered from the members' own records, and the series may have further members that aren't given here. A pair of members is compared in the methods that have both. The methods disagree on it if two put it in opposite orders, each by more than any stated margin, and it's otherwise too close to tell if one is within that margin. Signs are counted likewise. A percentage is null where the mean size is within the margin. Agreement between methods doesn't show that they're right.", "quantities": [{"quantity": "the level above the valence band, in eV", "methods_and_checks": ["DFT, in supercells of 120 to 224 sites, with the screened hybrid HSE06, r²SCAN with 1/ε∞ of exact exchange (DD-r²SCAN), the middle-range hybrid HISS and plain r²SCAN. Each has its own band edges and its own curves, along the line between the two charges' minima. A small v is a vacancy. HSE06's levels passed their lab check, missing 55 measured ones, mostly in Si, Ge and GaN, by 0.13 eV on average (10% of the gap), while HISS's and r²SCAN's failed it. HSE06's differences within a host missed by 0.14 eV, nearly their own mean size, its only three in oxides were about 0.4 eV too shallow, and no gate oxide or silicon nitride was checked."], "members": [{"member": "(+2/+1)", "note": "It lies on site 1 of In's 2 kinds (6 O at a mean 2.19 Å in the crystal). Its own record has further notes. It's outside the gap in r²SCAN.", "HSE06": 0.39, "DD-r²SCAN": 1.07, "HISS": 0.97}, {"member": "(+1/0)", "note": "It lies on site 1 of In's 2 kinds (6 O at a mean 2.19 Å in the crystal). It's outside the gap in r²SCAN.", "HSE06": 2.77, "DD-r²SCAN": 3.19, "HISS": 3.11, "r²SCAN": 1.98}], "agreement": {"margin": 0.03, "all methods": {"on_each_member's_sign": {"disagree": 0}, "on_each_pair's_order": {"disagree": 0}}, "DD-r²SCAN against HSE06": {"on_each_member's_sign": {"disagree": 0}, "on_each_pair's_order": {"disagree": 0}, "mean_difference": 0.55, "mean_absolute_difference_as_percent_of_the_mean_size": 34.8, "mean_absolute_difference_in_changes_between_members_as_percent_of_their_mean_size": 10.9}, "HISS against HSE06": {"on_each_member's_sign": {"disagree": 0}, "on_each_pair's_order": {"disagree": 0}, "mean_difference": 0.46, "mean_absolute_difference_as_percent_of_the_mean_size": 29.1, "mean_absolute_difference_in_changes_between_members_as_percent_of_their_mean_size": 10.1}}}, {"quantity": "the mean of the two charges' relaxation energies, in eV", "methods_and_checks": ["DFT, in supercells of 120 to 224 sites, with the screened hybrid HSE06, r²SCAN with 1/ε∞ of exact exchange (DD-r²SCAN), the middle-range hybrid HISS and plain r²SCAN. Each has its own band edges and its own curves, along the line between the two charges' minima. A small v is a vacancy. These missed their lab check: 20 in HSE06, mostly in GaN, were too large by 0.17 eV on average (53% of their mean), as an offset and not a factor, though changes within a host were good to 28%."], "members": [{"member": "(+2/+1)", "note": "It lies on site 1 of In's 2 kinds (6 O at a mean 2.19 Å in the crystal). Its own record has further notes.", "HSE06": 1.17, "DD-r²SCAN": 1.38, "HISS": 1.53}, {"member": "(+1/0)", "note": "It lies on site 1 of In's 2 kinds (6 O at a mean 2.19 Å in the crystal). r²SCAN's rests on an extended curve.", "HSE06": 0.89, "DD-r²SCAN": 0.97, "HISS": 1.02, "r²SCAN": 0.77}], "agreement": {"margin": 0.03, "all methods": {"on_each_member's_sign": {"disagree": 0}, "on_each_pair's_order": {"disagree": 0}}, "DD-r²SCAN against HSE06": {"on_each_member's_sign": {"disagree": 0}, "on_each_pair's_order": {"disagree": 0}, "mean_difference": 0.145, "mean_absolute_difference_as_percent_of_the_mean_size": 14.1, "mean_absolute_difference_in_changes_between_members_as_percent_of_their_mean_size": 46.4}, "HISS against HSE06": {"on_each_member's_sign": {"disagree": 0}, "on_each_pair's_order": {"disagree": 0}, "mean_difference": 0.245, "mean_absolute_difference_as_percent_of_the_mean_size": 23.8, "mean_absolute_difference_in_changes_between_members_as_percent_of_their_mean_size": 82.1}}}, {"quantity": "the classical barrier to capturing an electron, in eV, where the level is in the gap and the curves give one under 2.5", "methods_and_checks": ["DFT, in supercells of 120 to 224 sites, with the screened hybrid HSE06, r²SCAN with 1/ε∞ of exact exchange (DD-r²SCAN), the middle-range hybrid HISS and plain r²SCAN. Each has its own band edges and its own curves, along the line between the two charges' minima. A small v is a vacancy. These missed their lab check: half of 16 in HSE06 were 0.12 to 2.3 eV where the measured activation energy is under 0.09, so a high one doesn't show that the real capture is slow."], "members": [{"member": "(+2/+1)", "note": "It lies on site 1 of In's 2 kinds (6 O at a mean 2.19 Å in the crystal). Its own record has further notes."}, {"member": "(+1/0)", "note": "It lies on site 1 of In's 2 kinds (6 O at a mean 2.19 Å in the crystal).", "DD-r²SCAN": 0.0, "HISS": 0.0}]}, {"quantity": "the classical barrier to capturing a hole, in eV, where the level is in the gap and the curves give one under 2.5", "methods_and_checks": ["DFT, in supercells of 120 to 224 sites, with the screened hybrid HSE06, r²SCAN with 1/ε∞ of exact exchange (DD-r²SCAN), the middle-range hybrid HISS and plain r²SCAN. Each has its own band edges and its own curves, along the line between the two charges' minima. A small v is a vacancy. These missed their lab check: half of 16 in HSE06 were 0.12 to 2.3 eV where the measured activation energy is under 0.09, so a high one doesn't show that the real capture is slow."], "members": [{"member": "(+2/+1)", "note": "It lies on site 1 of In's 2 kinds (6 O at a mean 2.19 Å in the crystal). Its own record has further notes. DD-r²SCAN's rests on an extended curve.", "DD-r²SCAN": 0.02, "HISS": 0.05}, {"member": "(+1/0)", "note": "It lies on site 1 of In's 2 kinds (6 O at a mean 2.19 Å in the crystal)."}]}]}